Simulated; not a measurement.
{"property": "adsorption energy", "adsorbate": "AlMe2(OiPr)", "adsorbate_name": "isopropoxodimethylaluminium", "adsorbate_formula": "C5H13AlO", "surface": "bare Pd(111)", "series": ["Adsorption of compounds of Al on bare Pd(111), changing the ligands", "Adsorption of AlMe2(OiPr) on the close-packed faces of bare metals, changing the metal"], "definition": "The energy of the slab with one adsorbate, less those of the relaxed clean slab and the free adsorbate, so that a negative one means binding. It has no zero-point, thermal or spin–orbit term.", "method": "Plane-wave PAW DFT, with a dipole correction and Gaussian smearing of 0.2 eV, extrapolated to none. r²SCAN+rVV10 relaxed the slabs at a cutoff of 570 eV with a shifted 2×2 mesh, and their energies are single points with a shifted 3×3 mesh. rev-vdW-DF2 and vdW-DF2 each relaxed the lowest structure and its references again, with no search of its own (so a looser form may be lower in it) and with the slab scaled to its own lattice, at 510 eV (570 for vdW-DF2). The free adsorbate is in a box, at Γ with 0.01 eV of smearing, relaxed from a conformer that the learned potential OrbMol chose. The DFT code's cutoffs are the middle of a smooth edge, and its single points have its search for lower electronic states. The slab's runs have no spin, though r²SCAN+rVV10 would lower the clean one's free energy at this smearing by 0.43 eV by making it magnetic, which is probably an artefact.", "slab": "The slab was cut from the bulk crystal, with 4 atomic layers. The lowest 2 are held at the bulk's places. Its cell has 64 Pd, and one adsorbate on one side, which is 0.95 per nm².", "search": "The learned potential PET-MAD with D3 and another learned potential proposed poses from 240 starts and 48 further moves. DFT took a few steps in 10 trials, and went on to relax 5. The search was for the whole molecule, and didn't look for its reactions, whose products may lie much lower. Starts were put in contact, so a barrier may lie between the gas and a structure here.", "known_errors": "Against 16 measured energies of NH₃ and small organic molecules on Cu, Ag, Au and Pt, r²SCAN+rVV10 failed our check. It missed them by 0.22 eV on average (31% of their mean), always binding too strongly, and changes between like cases by 0.22 eV (42%). The other methods' errors in the energies were 11% in rev-vdW-DF2, 34% in vdW-DF2 and 55% in RPBE (4 cases). None of those adsorbates had Al. Against the RPA on its own structures, on Cu, Ru, Mo and TiN, r²SCAN+rVV10 bound molecules more strongly by 0.42 eV on average (44%, in 38 cases), and atoms and radicals by 0.45 eV (12%, in 17). rev-vdW-DF2 did so by 21% and 13%. In 70 random cases, two searches that were at least as thorough as this one differed by over 0.05 eV in five (by up to 1.2 eV, or about 50%), and in a sixth only one of them found a minimum with the molecule whole. So a lower structure is missed in a few per cent or more. In 25 cases, 1.3 to 2 times the area moved the energy by 0.02 eV on average (1%), and 0.19 at most. On ten metallic faces two more held layers moved CO's and O's energies by 0.06 eV on average (2%), and by 0.13 at most.", "notes": ["The energies count from a single molecule, but its vapour can be largely dimers or larger clusters, from which it would bind less strongly."], "doubts": ["Some of these results are doubtful; see the notes after them."], "adsorption_energy_eV": {"r²SCAN+rVV10": -2.56, "rev-vdW-DF2": -2.11, "vdW-DF2": null}, "why_null": {"vdW-DF2": "It didn't keep this form in that functional. It is split into C4H10AlO (bonded to the surface's Pd) and CH3 (bonded to the surface's Pd). Within the adsorbate 1 Al–C bond opened."}, "agreement": "The 2 functionals agree on the sign. They span 0.45 eV, or 18% of r²SCAN+rVV10's value.", "in_r²SCAN+rVV10": {"geometry": {"about": "A bond here is a distance within 0.4 Å of the sum of two covalent radii, or 0.3 Å with H.", "binding": "Its Al is bonded to 2 Pd of the surface; 1 of its C is bonded to 1 Pd of the surface; its O is bonded to 1 Pd of the surface.", "bonds_to_the_surface": {"adsorbate Al (which had bonds to 2 C and 1 O) to surface Pd": {"ang": [2.42, 2.51], "bond_index_ICOBI": [0.43, 0.3]}, "adsorbate C (which had bonds to 1 Al and 3 H) to surface Pd": {"ang": [2.11], "bond_index_ICOBI": [0.5]}, "adsorbate O (which had bonds to 1 C and 1 Al) to surface Pd": {"ang": [2.22], "bond_index_ICOBI": [0.17]}}, "height_of_its_lowest_Al_over_the_outermost_Pd_ang": 2.02, "its_most_changed_bonds_free_and_adsorbed_ang": {"Al–C": [[1.949, 2.36], [1.94, 1.955]], "Al–O": [[1.698, 1.761]], "C–H": [[1.092, 1.106], [1.092, 1.106], [1.094, 1.102], [1.094, 1.099]]}, "largest_move_in_the_slab_but_for_H_ang": {"Pd": 0.19}, "shortest_distance_to_its_periodic_images_ang": 4.5}, "parts_of_the_energy_eV": {"straining_the_slab": 0.1, "straining_the_adsorbate": 2.55, "between_its_periodic_images_without_the_slab": -0.02, "joining_the_two_in_those_shapes": -5.19}, "rVV10's_term_within_the_whole_eV": -0.77, "bader_charges_e": {"net_on_the_adsorbate's_atoms": 0.62, "at_its_closest_bonds_before_and_after": {"adsorbate Al (which had bonds to 2 C and 1 O)": [2.4, 2.36], "adsorbate C (which had bonds to 1 Al and 3 H)": [-0.75, -0.33], "adsorbate O (which had bonds to 1 C and 1 Al)": [-1.43, -1.34], "surface Pd": [-0.03, -0.44]}}, "dipole_of_the_free_adsorbate_debye": 0.88, "work_function_clean_and_covered_eV": [5.33, 4.44], "d_band_centre_of_the_clean_site_from_the_fermi_level_eV": {"Pd": -1.82}, "other_relaxed_structures": [{"binding": "Its Al is bonded to 3 Pd of the surface; 2 of its C are each bonded to 1 Pd of the surface.", "closest_bonds": ["adsorbate Al (which had bonds to 2 C and 1 O) to surface Pd, 2.39 Å", "adsorbate Al (which had bonds to 2 C and 1 O) to surface Pd, 2.45 Å"], "energy_from_the_same_zero_eV": -2.49}, {"binding": "It is split into C4H10AlO (bonded to the surface's Pd) and CH3 (bonded to the surface's Pd). Within the adsorbate 1 Al–C bond opened.", "energy_from_the_same_zero_eV": -2.43}], "structure": {"about": "In Å, from the slab's nearest atom, with z along the outward normal.", "cell_ang": [[11.004, 0.0, 0.0], [-5.502, 9.529, 0.0], [0.0, 0.0, 31.0]], "adsorbate": ["Al 1.61 0.51 1.85", "C 2.38 -0.48 3.35", "H 1.87 -0.26 4.29", "H 3.44 -0.24 3.47", "H 2.32 -1.56 3.17", "C -0.63 -0.21 2.00", "H -0.37 -1.19 2.42", "H -1.72 -0.15 1.92", "H -0.38 0.59 2.72", "C 0.59 4.29 3.02", "C 1.64 3.21 3.09", "C 3.05 3.76 2.97", "O 1.39 2.24 2.08", "H 0.71 5.02 3.83", "H -0.42 3.87 3.07", "H 0.68 4.84 2.07", "H 1.55 2.68 4.06", "H 3.79 2.95 2.97", "H 3.16 4.32 2.03", "H 3.28 4.44 3.79"], "nearest_atoms_of_the_slab": ["Pd 0.00 0.00 0.00", "Pd 1.43 2.46 -0.12", "Pd 2.82 4.81 -0.20", "Pd 0.03 4.82 -0.19", "Pd -2.74 0.04 -0.20", "Pd 2.83 0.02 -0.19", "Pd -1.33 -2.38 -0.21", "Pd 4.20 2.41 -0.19", "Pd 5.56 4.79 -0.19", "Pd 1.42 7.18 -0.19", "Pd -1.35 2.43 -0.19", "Pd 1.44 -2.36 -0.17", "Pd -1.33 7.18 -0.18"]}}, "as_the_other_functionals_relaxed_it": {"rev-vdW-DF2": {"lattice_longer_by_percent": 0.6, "bond_from_its_Al_to_Pd_ang": 2.43}}, "orbital_levels_from_the_vacuum_eV": {"about": "An empty level within 1.2 eV of the vacuum is left out.", "r²SCAN+rVV10": {"free_adsorbate": {"highest_filled": -6.43}}}, "notes_on_the_results": {"doubts": ["It counts as whole, but has 1 Al–C bond stretched by over 18%, and so has gone part of the way to a reaction."]}, "runs_below": "They are those on the slab with its adsorbate, and any that ran out of memory. The references' had like inputs, and are left out with their warnings. The first steps were stopped after six on purpose, which the DFT code can call a failure.", "run_times": ["run in the DFT code that needed more memory, 2 runs: 39 to 1,433 s each on 8 vCPUs (AMD EPYC, Intel Xeon).", "relaxations with a learned potential, and not DFT (84 atoms): 35 s on one shared H100.", "search for poses with the learned potential PET-MAD-S 1.6.0 and D3 (84 atoms): 1,618 s on 16 vCPUs (AMD EPYC).", "r²SCAN+rVV10 first steps from several poses in the DFT code, 3 runs (84 atoms): 889 to 1,637 s each on 8 vCPUs (Intel Xeon).", "r²SCAN+rVV10 relaxation, 5 runs (84 atoms): 146 to 740 s each on 8 vCPUs (AMD EPYC, Intel Xeon).", "r²SCAN+rVV10 single point (84 atoms): 607 s on 16 vCPUs (AMD EPYC).", "r²SCAN+rVV10 single point, 4 runs (84 atoms): 354 to 753 s each on 8 vCPUs (AMD EPYC, Intel Xeon).", "rev-vdW-DF2 relaxation (84 atoms): 1,104 s on 8 vCPUs (Intel Xeon).", "rev-vdW-DF2 single point (84 atoms): 133 s on 16 vCPUs (Intel Xeon).", "vdW-DF2 relaxation (84 atoms): 1,514 s on 8 vCPUs (Intel Xeon).", "vdW-DF2 single point (84 atoms): 89 s on 16 vCPUs (AMD EPYC)."]}